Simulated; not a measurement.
{"formula": "Mn5Fe4O12", "space_group": "P-1", "property": "refractive index and optical absorption", "method": {"name": "r²SCAN+U by independent particles, moved to HSE06's gap, without excitons, local fields, phonons or spin–orbit coupling", "program": "dft", "known_error": "We have no test on magnets, and in our tests on 54 other crystals with direct gaps over 1.2 eV, it missed the refractive index measured below the gap by 3% on average."}, "notes": ["The onsets share the error of HSE06's gap. In our tests on 44 magnetic insulators of 3d metals, HSE06 missed the measured gap, mostly an edge of absorption, by 0.7 eV on average, and was usually too wide.", "Coordinates of k are in the reciprocal axes of the conventional cell.", "The remaining notes are on the crystal's structure and ground state.", "In our tests on oxides, the gap in r²SCAN with a U missed measured ones by 0.5 eV on average, and was about as often too wide as too narrow.", "r²SCAN+U can choose the wrong magnetic order, or give one to a crystal that really has none."], "caution": "Some of these results are doubtful; see the notes after them.", "structure": {"cell": {"a": 5.953, "b": 6.068, "c": 14.787, "alpha": 91.75, "beta": 90.39, "gamma": 118.72}, "sites": [["Mn", "1a", 0, 0, 0], ["Mn", "1e", 0.5, 0.5, 0], ["Mn", "2i", 0.1622, 0.3368, 0.5415], ["Mn", "2i", 0.1677, 0.8356, 0.6668], ["Mn", "2i", 0.1728, 0.3344, 0.7907], ["Mn", "2i", 0.4957, 0.0054, 0.8754], ["Fe", "1c", 0, 0.5, 0], ["Fe", "1f", 0.5, 0, 0.5], ["Fe", "2i", 0.1664, 0.3303, 0.1665], ["Fe", "2i", 0.3319, 0.1641, 0.3334], ["Fe", "2i", 0.3323, 0.664, 0.3332], ["O", "2i", 0.0076, 0.0336, 0.2542], ["O", "2i", 0.0276, 0.4986, 0.2495], ["O", "2i", 0.1356, 0.8203, 0.9251], ["O", "2i", 0.1564, 0.332, 0.4034], ["O", "2i", 0.1857, 0.3574, 0.9277], ["O", "2i", 0.1944, 0.8549, 0.4108], ["O", "2i", 0.2966, 0.1562, 0.082], ["O", "2i", 0.3238, 0.6275, 0.0807], ["O", "2i", 0.3426, 0.7046, 0.5877], ["O", "2i", 0.3633, 0.1716, 0.5827], ["O", "2i", 0.4699, 0.4724, 0.2559], ["O", "2i", 0.4918, 0.0031, 0.7371]], "relaxed_in": "r²SCAN+U (U = 1.7 eV on Mn and 2.5 eV on Fe)", "starting_structure": "a calculated one from the Materials Project"}, "values": {"refractive_index_at_long_wavelengths": 2.31, "electronic_permittivity": 5.35, "refractive_index_at_589_nm": 2.78, "refractive_index_at_589_nm_by_polarisation": {"at 31° from b": 2.71, "at 36° from c": 2.76, "at 17° from a": 2.86}, "birefringence_at_long_wavelengths": 0.183, "birefringence_at_589_nm": 0.15, "abbe_number": null, "onset_of_direct_absorption_at_1_per_μm_eV": 2.02, "onset_above_band_gap_eV": 0.15, "onset_of_direct_absorption_at_10_per_μm_eV": 2.78, "direct_absorption_at_589_nm_per_μm": 4.4, "efficiency_of_an_ideal_solar_cell_0.5_μm_thick_by_direct_absorption_percent": 21.3}, "ground_state": {"method": "r²SCAN+U", "program": "dft", "energy_above_hull_meV_per_atom": 8, "magnetic_order": "ferrimagnetic"}, "notes_on_the_results": {"notes": ["Every transition is moved up by 1.00 eV, which makes the least direct gap 1.90 eV, as in HSE06. The band gap in HSE06 is 1.87 eV, and without phonons nothing is absorbed between the two. The calculated cell is nearly 3 copies of a smaller one, whose bands it folds together, so the least direct gap here may be an indirect gap of that smaller cell.", "The transition across r²SCAN+U's least direct gap, at a point near k = (−0.33, 0.25, 0.32) in this cell's folded zone, is forbidden or nearly so: its Kane energy 2|p|²/m is under 0.01 eV. The first transition at that point whose mean Kane energy is 1 eV or more lies 2.88 eV higher.", "Some polarisation reaches 1 per μm at 1.98 eV, and at 2.09 eV all of them do, a spread of 0.11 eV. The first polarisation lies at 58° from b and the last at 22° from a, 84° apart.", "Up to 9 eV, the mean ε₂, smoothed by 0.1 eV, has peaks of 3.5 at 3.7 eV, 4.1 at 4.9 eV and 4.5 at 7.6 eV.", "Light of 589 nm lies above the direct gap, so the index there is the real part of a complex one, which we haven't tested and which can change fast with the wavelength. The mean index doesn't rise from 656 nm to 486, where it is 2.58 and 2.55, so it has no Abbe number.", "Sunlight (AM1.5G) offers 17.9 mA/cm² above the band gap of 1.87 eV, of which a film 500 nm thick on a mirror, with no reflection at its front, absorbs 14.8. With only the radiative loss of a perfect absorber with that gap, a film's efficiency would be 21.3%. That is as uncertain as the absorption near the edge.", "The shift exceeds the gap that it corrects, so the strength of the absorption near the edge is uncertain. Where that absorption is strong, the index is uncertain too, even at long wavelengths. In a magnet one shift for all transitions is crude, and those within an ion's own shell, which colour many such crystals, are missing."]}, "run_times": {"this_property": ["HSE06 single point with band energies (42 atoms, 24 k-points, bands at 7 k-points, spin-polarised): 1.9 min on 32 vCPUs (AMD EPYC).", "r²SCAN+U single point with independent-particle optics (42 atoms, 96 k-points, 413 bands, k·p interpolation between the k-points, spin-polarised): 4.0 min on 16 vCPUs (AMD EPYC).", "r²SCAN+U single point with independent-particle optics (42 atoms, 96 k-points, 1 k-point for the optics, 142 empty bands, spin-polarised): 2.7 min on 16 vCPUs (AMD EPYC).", "Together these used 2.8 vCPU-hours."]}}